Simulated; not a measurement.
{"formula": "C4H7N3O5S", "space_group": "Cc", "property": "electric field gradients and quadrupole couplings", "method": {"name": "r²SCAN+rVV10", "program": "dft", "known_error": "In our tests on 74 crystals, 83 quadrupole couplings of various elements lay typically 10% from the measured ones, and within 25% four times in five, though small ones can be far off."}, "notes": ["The gradients are for atoms at rest. Vzz is the tensor's principal value of largest size. A coupling is the size of eQVzz/h, for the isotope's tabulated quadrupole moment Q (Stone, IAEA, INDC(NDS)-0833, 2021). A site's number counts its element's sites in the structure's order.", "Our tests had no ²H, and no ¹⁴N in a molecule. Where water or a CH₃, NH₃ or NH₄ group turns, a measured coupling is an average, and can be far smaller.", "The remaining notes are on the crystal's structure and ground state.", "In a crystal of molecules, the gap in r²SCAN+rVV10 was typically 35 to 45% narrower than by G₀W₀ in our tests."], "caution": "Some of these results are doubtful; see the notes after them.", "structure": {"cell": {"a": 14.46, "b": 7.408, "c": 7.352, "beta": 110.24}, "sites": [["C", "4a", 0, 0.0504, 0], ["C", "4a", 0.0288, 0.3674, 0.0244], ["C", "4a", 0.3899, 0.2468, 0.2689], ["C", "4a", 0.4476, 0.0981, 0.3672], ["H", "4a", 0.0776, 0.4714, 0.1081], ["H", "4a", 0.1155, 0.1707, 0.2097], ["H", "4a", 0.1222, 0.1827, 0.6545], ["H", "4a", 0.2732, 0.3445, 0.0443], ["H", "4a", 0.2865, 0.1108, 0.0513], ["H", "4a", 0.3817, 0.4703, 0.7733], ["H", "4a", 0.4263, 0.0382, 0.8173], ["O", "4a", 0.0203, 0.1069, 0.556], ["O", "4a", 0.1881, 0.2464, 0.711], ["O", "4a", 0.2028, 0.4273, 0.4429], ["O", "4a", 0.2121, 0.1004, 0.4337], ["O", "4a", 0.3438, 0.272, 0.6685], ["N", "4a", 0.0547, 0.1959, 0.0882], ["N", "4a", 0.3114, 0.2332, 0.1119], ["N", "4a", 0.4185, 0.4142, 0.3427], ["S", "4a", 0.2386, 0.2633, 0.5546]], "relaxed_in": "r²SCAN+rVV10", "starting_structure": "a measured one from the Crystallography Open Database"}, "values": {"sites": {"C1": {"Vzz_1e21_V_per_m2": 2.29, "asymmetry": 0.48}, "C2": {"Vzz_1e21_V_per_m2": -4.0, "asymmetry": 0.79}, "C3": {"Vzz_1e21_V_per_m2": 3.12, "asymmetry": 0.97}, "C4": {"Vzz_1e21_V_per_m2": -1.4, "asymmetry": 0.58}, "H1": {"Vzz_1e21_V_per_m2": 2.72, "asymmetry": 0.07, "isotope": "2H", "quadrupole_coupling_size_MHz": 0.188, "highest_NQR_line_MHz": 0.144}, "H2": {"Vzz_1e21_V_per_m2": 2.73, "asymmetry": 0.19, "isotope": "2H", "quadrupole_coupling_size_MHz": 0.188, "highest_NQR_line_MHz": 0.15}, "H3": {"Vzz_1e21_V_per_m2": 2.29, "asymmetry": 0.17, "isotope": "2H", "quadrupole_coupling_size_MHz": 0.159, "highest_NQR_line_MHz": 0.126}, "H4": {"Vzz_1e21_V_per_m2": 3.09, "asymmetry": 0.18, "isotope": "2H", "quadrupole_coupling_size_MHz": 0.213, "highest_NQR_line_MHz": 0.169}, "H5": {"Vzz_1e21_V_per_m2": 3.11, "asymmetry": 0.17, "isotope": "2H", "quadrupole_coupling_size_MHz": 0.215, "highest_NQR_line_MHz": 0.17}, "H6": {"Vzz_1e21_V_per_m2": 2.32, "asymmetry": 0.23, "isotope": "2H", "quadrupole_coupling_size_MHz": 0.16, "highest_NQR_line_MHz": 0.129}, "H7": {"Vzz_1e21_V_per_m2": 2.72, "asymmetry": 0.1, "isotope": "2H", "quadrupole_coupling_size_MHz": 0.188, "highest_NQR_line_MHz": 0.146}, "O1": {"Vzz_1e21_V_per_m2": -12.5, "asymmetry": 0.85, "isotope": "17O", "quadrupole_coupling_size_MHz": 7.74, "highest_NQR_line_MHz": 2.1}, "O2": {"Vzz_1e21_V_per_m2": 14.6, "asymmetry": 0.82, "isotope": "17O", "quadrupole_coupling_size_MHz": 9.03, "highest_NQR_line_MHz": 2.46}, "O3": {"Vzz_1e21_V_per_m2": 12.5, "asymmetry": 0.02, "isotope": "17O", "quadrupole_coupling_size_MHz": 7.73, "highest_NQR_line_MHz": 2.32}, "O4": {"Vzz_1e21_V_per_m2": 12.7, "asymmetry": 0.09, "isotope": "17O", "quadrupole_coupling_size_MHz": 7.89, "highest_NQR_line_MHz": 2.36}, "O5": {"Vzz_1e21_V_per_m2": 12.9, "asymmetry": 0.16, "isotope": "17O", "quadrupole_coupling_size_MHz": 7.96, "highest_NQR_line_MHz": 2.38}, "N1": {"Vzz_1e21_V_per_m2": -5.36, "asymmetry": 0.56, "Vzz_axis": "at 89° to the line to its nearest atom, an H", "isotope": "14N", "quadrupole_coupling_size_MHz": 2.65, "highest_NQR_line_MHz": 2.36}, "N2": {"Vzz_1e21_V_per_m2": -5.87, "asymmetry": 0.49, "Vzz_axis": "at 90° to the line to its nearest atom, an H", "isotope": "14N", "quadrupole_coupling_size_MHz": 2.9, "highest_NQR_line_MHz": 2.53}, "N3": {"Vzz_1e21_V_per_m2": -5.76, "asymmetry": 0.69, "Vzz_axis": "at 88° to the line to its nearest atom, an H", "isotope": "14N", "quadrupole_coupling_size_MHz": 2.84, "highest_NQR_line_MHz": 2.62}, "S": {"Vzz_1e21_V_per_m2": 4.7, "asymmetry": 0.13, "isotope": "33S", "quadrupole_coupling_size_MHz": 7.88, "highest_NQR_line_MHz": 3.95}}}, "ground_state": {"method": "r²SCAN+rVV10", "program": "dft", "energy_above_hull_meV_per_atom": 96, "magnetic_order": "none"}, "notes_on_the_results": {"notes": ["By Löwdin's projections, N1's p orbital along the axis of Vzz holds 1.52 electrons, and the two across it 1.25 each on average; N2's p orbital along the axis of Vzz holds 1.58 electrons, and the two across it 1.30 each on average; N3's p orbital along the axis of Vzz holds 1.53 electrons, and the two across it 1.25 each on average. These counts move charge from anions to cations, so they compare only between sites with like neighbours, and to about 0.03 electron. In our tests such counts followed large changes of a gradient, but not always those of about 10%.", "Where the asymmetry is near 1, Vzz's sign and axis say little."]}, "run_times": {"this_property": ["r²SCAN+rVV10 single point with electric field gradients (40 atoms, 120 k-points): 20 s on 16 vCPUs (AMD EPYC).", "r²SCAN+rVV10 single point (40 atoms, 120 k-points): 28 s on 16 vCPUs (AMD EPYC).", "Together these used 13 vCPU-minutes."]}}